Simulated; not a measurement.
{"formula": "Ba3MgSb2O9", "space_group": "P6_3/mmc", "property": "the electronic and static permittivities, Born charges and optical vibrations at Γ", "method": {"name": "the dielectric response, starting from the crystal as relaxed in r²SCAN0", "program": "our DFT code", "run_in": "r²SCAN0", "by_quantity": ["birefringence: r²SCAN0, of the electrons alone, at long wavelengths; in size", "refractive index: r²SCAN0, of the electrons alone, at long wavelengths"], "in_general": "Perturbation theory gives the electronic permittivity and, except in most magnets, the Born charges. Where it can't take the ground state's functional, another stands in. Harmonic vibrations give the ions' part. Against measurements, r²SCAN's electronic permittivity was typically 5% off (HSE06's 2%), at worst 31% high or 66% low, and the top frequency 3%. Across 120 crystals, r²SCAN's static permittivity was typically 4% off below 20, and 21% above. Our DFT code gives the electrons' response and force constants. A repeat uses VASP. Our own scripts take slopes where runs give only forces or Berry phases, impose symmetry and sum rules, find the modes, and apply Gonze and Lee's formulas.", "caveats": ["Our DFT code calculated the response to a field and the vibrations at Γ by perturbation theory in r²SCAN0, for the relaxed crystal. The force constants come from a coarser k-mesh than usual, and are corrected by the change that r²SCAN shows between the two. The field's k-mesh was a little too coarse. So the response is corrected by two thirds of the change that r²SCAN shows from that mesh to a converged one, since HSE06's electronic permittivity changed by about that share in our tests.", "Those differ slightly, which adds to the error of any difference between the runs, and can by itself fail a check."]}, "values": {"electronic_permittivity": 3.41, "static_permittivity": 15.8, "refractive_index": 1.847, "birefringence": 0.025, "lowest_optical_vibration_at_Γ_in_cm⁻¹": 58, "highest_vibration_at_Γ_without_the_longitudinal_shift_in_cm⁻¹": 805, "highest_vibration_at_Γ_with_the_longitudinal_shift_in_cm⁻¹": 805}, "structure": {"cell": {"a": 5.825, "c": 14.351}, "sites": [["Ba", "2b", 0, 0, 0.25], ["Ba", "4f", "1/3", "2/3", 0.089], ["Mg", "2a", 0, 0, 0], ["Sb", "4f", "1/3", "2/3", 0.6513], ["O", "6h", 0.5197, 0.0394, 0.25], ["O", "12k", 0.1698, 0.3396, 0.584]], "relaxed_in": "r²SCAN0", "starting_structure": "a measured one from the Crystallography Open Database"}, "notes_on_the_results": {"notes": ["Our DFT code calculated the response to a field and the vibrations at Γ by perturbation theory in r²SCAN0, for the relaxed crystal. The force constants come from a coarser k-mesh than usual, and are corrected by the change that r²SCAN shows between the two. The field's k-mesh was a little too coarse. So the response is corrected by two thirds of the change that r²SCAN shows from that mesh to a converged one, since HSE06's electronic permittivity changed by about that share in our tests. Uncorrected, its mean is 3.40.", "Electronic permittivity ε∞, with the ions held: 3.38 in the plane of a and b and 3.47 along c, with a mean of 3.41. Well below the gap and above the vibrations, the mean gives a refractive index of 1.847, and the birefringence is 0.025, with the higher index for a field along c.", "Born charges in e, as means over directions: Ba1 +2.68, Ba2 +2.78, Mg +2.52, Sb +4.11 (principal values +3.83, +3.83 and +4.66), O1 −2.08 (principal values −2.37, −2.13 and −1.75), O2 −2.12 (principal values −2.55, −1.91 and −1.90).", "Static permittivity, with the ions free and the cell held: 14.6 in the plane of a and b and 18.2 along c, with a mean of 15.8. Of the 12.4 that the ions add to the mean, 4.49 comes from the vibration at 129 cm⁻¹ (kinetic energy 51% Ba, 24% Sb and 23% O), 3.03 from that at 104 cm⁻¹ (50% Ba, 29% Sb and 21% O) and 1.61 from that at 313 cm⁻¹ (59% O, 24% Mg and 17% Sb). The polar vibrations' mean frequency, weighted by what each adds and taken over inverse squares, is 140 cm⁻¹.", "Optical vibrations at Γ, without the longitudinal shift, run from 58 to 805 cm⁻¹, and number 87. The lowest one's kinetic energy is 58% Ba, 27% Sb and 16% O, and the highest one's 95% O. With the field that a long polar wave brings, the polar vibrations reach 783 cm⁻¹ at most, so the highest frequency is still the 805 of one that isn't polar."]}, "run_times": {"this_calculation": ["Our DFT code, r²SCAN0 DFPT Γ-point phonons with their ground state (30 atoms, 18 k-points): 37 min on 32 vCPUs (AMD EPYC).", "Our DFT code, r²SCAN DFPT Γ-point phonons with their ground state, 2 runs (30 atoms): 21 s (18 k-points) and 94 s (32 k-points) on 16 vCPUs.", "Our DFT code, r²SCAN0 single point (30 atoms, 9 k-points): 12 s on 16 vCPUs (AMD EPYC).", "Our DFT code, r²SCAN0 DFPT permittivity and Born charges with their ground state (30 atoms, 9 k-points): 3.2 min on 16 vCPUs (AMD EPYC).", "Our DFT code, r²SCAN DFPT permittivity and Born charges with their ground state (30 atoms, 9 k-points): 41 s on 16 vCPUs (Intel Xeon).", "Our DFT code, r²SCAN DFPT permittivity and Born charges with their ground state (30 atoms, 32 k-points, 32-point k-mesh for the density and further k-points of its own for the field's response): 14 s on 16 vCPUs (AMD EPYC).", "Together these used 21 vCPU-hours."]}}